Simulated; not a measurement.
{"series": "interstitial O in a stack of amorphous SiO₂ on amorphous InGaZnO₄, by its depth at interface 2, amorphous InGaZnO₄ over amorphous SiO₂", "what_changes": "its depth, and with it the local bonds and strain, and the potential of any built-in field, which in a glass is an accident of this small cell", "about": "These values are gathered from the members' own records, and the series may have further members that aren't given here. A pair of members is compared in the methods that have both. The methods disagree on it if two put it in opposite orders, each by more than any stated margin, and it's otherwise too close to tell if one is within that margin. Signs are counted likewise. A percentage is null where the mean size is within the margin. Agreement between methods doesn't show that they're right.", "quantities": [{"quantity": "the formation energy of charge +1, in eV, with atoms exchanged with their elements and the Fermi level at the valence edge of amorphous InGaZnO₄"}, {"quantity": "the level +2/+1, in eV over the valence edge of amorphous InGaZnO₄", "methods_and_checks": ["Plane-wave PAW DFT, with waves that fade out about a cutoff of 510 eV and end at 561, the one k-point (¼, ¼, ¼) and 0.01 eV of Gaussian smearing. The meta-GGA r²SCAN and the screened hybrid HSE06 each relaxed all the atoms, at a fixed lattice. Each cell is a periodic stack of 200 to 350 atoms or so, and a charge's images are corrected for in a model of layered dielectrics. Each charge has the lowest form that a search found near that site with the charge kept at the defect. Where a level lies outside the stack's gap, one of its charges is only metastable, and may lie several eV over a form that gives its carrier to the bands. A layer's band edges are calculated apart, in the same functional on a k-mesh, and lined up by the potential at its inner atoms. They are the bulk material's, and lack a thin layer's confinement, though a monolayer's are those of the lone sheet. A crystal's have r²SCAN's shift from spin–orbit coupling, which nothing else has, and a glass's lie in the tails of its bands. Against 10 measured levels of dangling bonds at Si and SiC under SiO₂, HSE06 was 0.58 eV off on average (28% of the gap). That failed our check, as it did no better between like cases than predicting no change. On Si its +1/0 levels were on average 0.31 eV too low (28%), and its 0/−1 levels 0.13 eV too high (12%). On SiC those of a C adatom over a second-layer C, which may not be the measured centre, were 2.01 eV too high (62%). Against 46 measured levels of main-group defects in bulk crystals, placed in the middle of such stacks' channels, HSE06 gave a value for 43, and was 0.13 eV off on average (7% of the gap). That missed our marks, but beat predicting no change between like cases. Against 24 measured levels of transition metals placed likewise, HSE06 was 0.18 eV off on average (13% of the gap). That passed our check. Against 9 measured levels in insulators, which are less surely assigned, HSE06 gave a value for 7, and was 0.54 eV off on average (8% of the insulator's calculated gap), mostly too low. That missed our marks, but beat predicting no change between like cases. Against 36 measured valence offsets at insulators, HSE06 was 0.73 eV off on average (36% of their size), mostly too low. That missed our marks, but beat predicting no change between like cases. HSE06's isotropic hyperfine couplings were a median of 22% from 9 measured ones. That missed our marks, but beat predicting no change between like cases."], "members": [{"member": "in charge +2, 4.3 Å into the amorphous SiO₂ from interface 2, amorphous InGaZnO₄ over amorphous SiO₂; in charge +1, 4.9 Å into the amorphous SiO₂ from interface 2, amorphous InGaZnO₄ over amorphous SiO₂ (started beside O96)", "note": "In HSE06's charge −1 and −2 the added atom has pushed one of the stack's own over 2 Å away. The place given is the added atom's, and the trap may lie several Å from it. A cell of twice the area moves HSE06's energy of charge 0 by -0.23 eV, −1 by -0.20 eV and −2 by -0.45 eV, so the values aren't converged to better than that. In a cell of twice the area, charge −1 and −2 relaxed to other bonds, which is part of its change there.", "HSE06": -0.66, "HISS": -0.4}, {"member": "in charge +2, 1.1 Å into the amorphous InGaZnO₄ from interface 2, amorphous InGaZnO₄ over amorphous SiO₂; in charge +1, 1.1 Å into the amorphous InGaZnO₄ from interface 2, amorphous InGaZnO₄ over amorphous SiO₂ (started beside O92)", "note": "In HSE06's charge +2, +1 and 0 the added atom has pushed one of the stack's own over 2 Å away. The place given is the added atom's, and the trap may lie several Å from it.", "HSE06": 0.59, "HISS": 0.98, "TASK": -0.06}, {"member": "in charge +2, 1.6 Å into the amorphous InGaZnO₄ from interface 2, amorphous InGaZnO₄ over amorphous SiO₂; in charge +1, 1.7 Å into the amorphous InGaZnO₄ from interface 2, amorphous InGaZnO₄ over amorphous SiO₂ (started beside O222)", "note": "In charge −2 the atoms ended in different forms in HSE06 and r²SCAN, so part of their difference is one of structure. A cell of twice the area moves HSE06's energy of charge +2 by +0.23 eV and −2 by +0.34 eV, so the values aren't converged to better than that. In a cell of twice the area, charge −1 relaxed to other bonds, which is part of its change there.", "HSE06": 0.35, "HISS": 0.72, "TASK": -0.25}, {"member": "in charge +2, 2.4 Å into the amorphous InGaZnO₄ from interface 2, amorphous InGaZnO₄ over amorphous SiO₂; in charge +1, 1.9 Å into the amorphous InGaZnO₄ from interface 2, amorphous InGaZnO₄ over amorphous SiO₂ (started beside O180)", "note": "In HSE06's charge −2 the stack has rebonded well beyond the defect, and an atom over 5 Å away has moved by over 1 Å. Its energy and levels include that rearrangement. In a cell of twice the area, charge −2 relaxed to other bonds, which is part of its change there. In HSE06 the far atoms' potential fits the model of charge −2 poorly, so its correction is less sure.", "HSE06": 0.63, "HISS": 1.02, "TASK": -0.62, "r²SCAN": -0.35}, {"member": "in charge +2, 6.2 Å into the amorphous InGaZnO₄ from interface 2, amorphous InGaZnO₄ over amorphous SiO₂; in charge +1, 5.8 Å into the amorphous InGaZnO₄ from interface 2, amorphous InGaZnO₄ over amorphous SiO₂ (started beside O192)", "note": "In HSE06 these two charges are never the lowest together. In HSE06 these atoms have left their sites in the clean stack, by up to 1.5 Å: in charge −2, O218. The energies and levels of such a charge include that rearrangement. In charge +2 the atoms ended in different forms in HSE06 and r²SCAN, so part of their difference is one of structure. In HSE06's charge 0, −1 and −2 the added atom has displaced one of the stack's own, which leaves O192, O242 or O218 as the interstitial. A cell of twice the area moves HSE06's energy of charge +2 by +0.31 eV and −2 by +0.23 eV, so the values aren't converged to better than that. In HSE06 the far atoms' potential fits the model of charge +2 poorly, so its correction is less sure.", "HSE06": 1.53, "HISS": 2.02, "TASK": 0.26}]}, {"quantity": "the formation energy of charge +2, in eV, with atoms exchanged with their elements and the Fermi level at the valence edge of amorphous InGaZnO₄"}, {"quantity": "the level +1/0, in eV over the valence edge of amorphous InGaZnO₄", "methods_and_checks": ["Plane-wave PAW DFT, with waves that fade out about a cutoff of 510 eV and end at 561, the one k-point (¼, ¼, ¼) and 0.01 eV of Gaussian smearing. The meta-GGA r²SCAN and the screened hybrid HSE06 each relaxed all the atoms, at a fixed lattice. Each cell is a periodic stack of 200 to 350 atoms or so, and a charge's images are corrected for in a model of layered dielectrics. Each charge has the lowest form that a search found near that site with the charge kept at the defect. Where a level lies outside the stack's gap, one of its charges is only metastable, and may lie several eV over a form that gives its carrier to the bands. A layer's band edges are calculated apart, in the same functional on a k-mesh, and lined up by the potential at its inner atoms. They are the bulk material's, and lack a thin layer's confinement, though a monolayer's are those of the lone sheet. A crystal's have r²SCAN's shift from spin–orbit coupling, which nothing else has, and a glass's lie in the tails of its bands. Against 10 measured levels of dangling bonds at Si and SiC under SiO₂, HSE06 was 0.58 eV off on average (28% of the gap). That failed our check, as it did no better between like cases than predicting no change. On Si its +1/0 levels were on average 0.31 eV too low (28%), and its 0/−1 levels 0.13 eV too high (12%). On SiC those of a C adatom over a second-layer C, which may not be the measured centre, were 2.01 eV too high (62%). Against 46 measured levels of main-group defects in bulk crystals, placed in the middle of such stacks' channels, HSE06 gave a value for 43, and was 0.13 eV off on average (7% of the gap). That missed our marks, but beat predicting no change between like cases. Against 24 measured levels of transition metals placed likewise, HSE06 was 0.18 eV off on average (13% of the gap). That passed our check. Against 9 measured levels in insulators, which are less surely assigned, HSE06 gave a value for 7, and was 0.54 eV off on average (8% of the insulator's calculated gap), mostly too low. That missed our marks, but beat predicting no change between like cases. Against 36 measured valence offsets at insulators, HSE06 was 0.73 eV off on average (36% of their size), mostly too low. That missed our marks, but beat predicting no change between like cases. HSE06's isotropic hyperfine couplings were a median of 22% from 9 measured ones. That missed our marks, but beat predicting no change between like cases."], "members": [{"member": "in charge +1, 4.9 Å into the amorphous SiO₂ from interface 2, amorphous InGaZnO₄ over amorphous SiO₂; in charge 0, 1.6 Å into the amorphous SiO₂ from interface 2, amorphous InGaZnO₄ over amorphous SiO₂ (started beside O96)", "note": "In HSE06's charge −1 and −2 the added atom has pushed one of the stack's own over 2 Å away. The place given is the added atom's, and the trap may lie several Å from it. A cell of twice the area moves HSE06's energy of charge 0 by -0.23 eV, −1 by -0.20 eV and −2 by -0.45 eV, so the values aren't converged to better than that. In a cell of twice the area, charge −1 and −2 relaxed to other bonds, which is part of its change there.", "HSE06": -0.44, "HISS": 0.06, "TASK": -1.32, "r²SCAN": -1.28}, {"member": "in charge +1, 0.1 Å into the amorphous SiO₂ from interface 2, amorphous InGaZnO₄ over amorphous SiO₂; in charge 0, 0.4 Å into the amorphous InGaZnO₄ from interface 2, amorphous InGaZnO₄ over amorphous SiO₂ (started beside O99)", "note": "In HSE06's charge −2 the added atom has displaced one of the stack's own, which leaves O211 as the interstitial. In HSE06's charge 0 and −1 the added atom has pushed one of the stack's own over 2 Å away. The place given is the added atom's, and the trap may lie several Å from it. A cell of twice the area moves HSE06's energy of charge −2 by +0.15 eV, so the values aren't converged to better than that.", "HSE06": 0.74, "HISS": 1.13, "TASK": -0.09, "r²SCAN": -0.1}, {"member": "in charge +1, 1.1 Å into the amorphous InGaZnO₄ from interface 2, amorphous InGaZnO₄ over amorphous SiO₂; in charge 0, 1.1 Å into the amorphous InGaZnO₄ from interface 2, amorphous InGaZnO₄ over amorphous SiO₂ (started beside O92)", "note": "In HSE06's charge +2, +1 and 0 the added atom has pushed one of the stack's own over 2 Å away. The place given is the added atom's, and the trap may lie several Å from it.", "HSE06": 1.14, "HISS": 1.6, "TASK": 0.23, "r²SCAN": 0.24}, {"member": "in charge +1, 1.7 Å into the amorphous InGaZnO₄ from interface 2, amorphous InGaZnO₄ over amorphous SiO₂; in charge 0, 1.7 Å into the amorphous InGaZnO₄ from interface 2, amorphous InGaZnO₄ over amorphous SiO₂ (started beside O222)", "note": "In charge −2 the atoms ended in different forms in HSE06 and r²SCAN, so part of their difference is one of structure. A cell of twice the area moves HSE06's energy of charge +2 by +0.23 eV and −2 by +0.34 eV, so the values aren't converged to better than that. In a cell of twice the area, charge −1 relaxed to other bonds, which is part of its change there.", "HSE06": 1.03, "TASK": 0.23, "r²SCAN": 0.23}, {"member": "in charge +1, 1.9 Å into the amorphous InGaZnO₄ from interface 2, amorphous InGaZnO₄ over amorphous SiO₂; in charge 0, 2.9 Å into the amorphous InGaZnO₄ from interface 2, amorphous InGaZnO₄ over amorphous SiO₂ (started beside O180)", "note": "In HSE06's charge −2 the stack has rebonded well beyond the defect, and an atom over 5 Å away has moved by over 1 Å. Its energy and levels include that rearrangement. In a cell of twice the area, charge −2 relaxed to other bonds, which is part of its change there. In HSE06 the far atoms' potential fits the model of charge −2 poorly, so its correction is less sure.", "HSE06": 1.09, "HISS": 1.55, "TASK": 0.19, "r²SCAN": 0.21}, {"member": "in charge +1, 2.7 Å into the amorphous InGaZnO₄ from interface 2, amorphous InGaZnO₄ over amorphous SiO₂; in charge 0, 3.2 Å into the amorphous InGaZnO₄ from interface 2, amorphous InGaZnO₄ over amorphous SiO₂ (started beside O204)", "note": "In HSE06's charge +1 and 0 the stack has rebonded well beyond the defect, and an atom over 5 Å away has moved by over 1 Å. Its energy and levels include that rearrangement.", "HSE06": 1.53, "HISS": 2.05, "TASK": 0.48, "r²SCAN": 0.56}, {"member": "in charge +1, 3.8 Å into the amorphous InGaZnO₄ from interface 2, amorphous InGaZnO₄ over amorphous SiO₂; in charge 0, 3.0 Å into the amorphous InGaZnO₄ from interface 2, amorphous InGaZnO₄ over amorphous SiO₂ (started beside O134)", "note": "In HSE06's charge +1 and 0 the stack has rebonded well beyond the defect, and an atom over 5 Å away has moved by over 1 Å. Its energy and levels include that rearrangement. In a cell of twice the area, charge −2 relaxed to other bonds, which is part of its change there.", "HSE06": 1.47, "HISS": 2.0, "TASK": 0.5, "r²SCAN": 0.48}, {"member": "in charge +1, 5.8 Å into the amorphous InGaZnO₄ from interface 2, amorphous InGaZnO₄ over amorphous SiO₂; in charge 0, 5.7 Å into the amorphous InGaZnO₄ from interface 1, amorphous InGaZnO₄ under amorphous SiO₂ (started beside O192)", "note": "In HSE06 these two charges are never the lowest together. In HSE06 these atoms have left their sites in the clean stack, by up to 1.5 Å: in charge −2, O218. The energies and levels of such a charge include that rearrangement. In charge +2 the atoms ended in different forms in HSE06 and r²SCAN, so part of their difference is one of structure. In HSE06's charge 0, −1 and −2 the added atom has displaced one of the stack's own, which leaves O192, O242 or O218 as the interstitial. A cell of twice the area moves HSE06's energy of charge +2 by +0.31 eV and −2 by +0.23 eV, so the values aren't converged to better than that. In HSE06 the far atoms' potential fits the model of charge +2 poorly, so its correction is less sure.", "HSE06": 1.12, "HISS": 1.57, "TASK": 0.24, "r²SCAN": 0.27}]}, {"quantity": "the formation energy of charge −1, in eV, with atoms exchanged with their elements and the Fermi level at the valence edge of amorphous InGaZnO₄"}, {"quantity": "the level 0/−1, in eV over the valence edge of amorphous InGaZnO₄", "methods_and_checks": ["Plane-wave PAW DFT, with waves that fade out about a cutoff of 510 eV and end at 561, the one k-point (¼, ¼, ¼) and 0.01 eV of Gaussian smearing. The meta-GGA r²SCAN and the screened hybrid HSE06 each relaxed all the atoms, at a fixed lattice. Each cell is a periodic stack of 200 to 350 atoms or so, and a charge's images are corrected for in a model of layered dielectrics. Each charge has the lowest form that a search found near that site with the charge kept at the defect. Where a level lies outside the stack's gap, one of its charges is only metastable, and may lie several eV over a form that gives its carrier to the bands. A layer's band edges are calculated apart, in the same functional on a k-mesh, and lined up by the potential at its inner atoms. They are the bulk material's, and lack a thin layer's confinement, though a monolayer's are those of the lone sheet. A crystal's have r²SCAN's shift from spin–orbit coupling, which nothing else has, and a glass's lie in the tails of its bands. Against 10 measured levels of dangling bonds at Si and SiC under SiO₂, HSE06 was 0.58 eV off on average (28% of the gap). That failed our check, as it did no better between like cases than predicting no change. On Si its +1/0 levels were on average 0.31 eV too low (28%), and its 0/−1 levels 0.13 eV too high (12%). On SiC those of a C adatom over a second-layer C, which may not be the measured centre, were 2.01 eV too high (62%). Against 46 measured levels of main-group defects in bulk crystals, placed in the middle of such stacks' channels, HSE06 gave a value for 43, and was 0.13 eV off on average (7% of the gap). That missed our marks, but beat predicting no change between like cases. Against 24 measured levels of transition metals placed likewise, HSE06 was 0.18 eV off on average (13% of the gap). That passed our check. Against 9 measured levels in insulators, which are less surely assigned, HSE06 gave a value for 7, and was 0.54 eV off on average (8% of the insulator's calculated gap), mostly too low. That missed our marks, but beat predicting no change between like cases. Against 36 measured valence offsets at insulators, HSE06 was 0.73 eV off on average (36% of their size), mostly too low. That missed our marks, but beat predicting no change between like cases. HSE06's isotropic hyperfine couplings were a median of 22% from 9 measured ones. That missed our marks, but beat predicting no change between like cases."], "members": [{"member": "in charge 0, 1.6 Å into the amorphous SiO₂ from interface 2, amorphous InGaZnO₄ over amorphous SiO₂; in charge −1, 1.8 Å into the amorphous SiO₂ from interface 2, amorphous InGaZnO₄ over amorphous SiO₂ (started beside O96)", "note": "In HSE06 these two charges are never the lowest together. In HSE06's charge −1 and −2 the added atom has pushed one of the stack's own over 2 Å away. The place given is the added atom's, and the trap may lie several Å from it. A cell of twice the area moves HSE06's energy of charge 0 by -0.23 eV, −1 by -0.20 eV and −2 by -0.45 eV, so the values aren't converged to better than that. In a cell of twice the area, charge −1 and −2 relaxed to other bonds, which is part of its change there.", "HSE06": 2.48, "HISS": 3.19, "TASK": 1.06, "r²SCAN": 1.34}, {"member": "in charge 0, 0.4 Å into the amorphous InGaZnO₄ from interface 2, amorphous InGaZnO₄ over amorphous SiO₂; in charge −1, 0.1 Å into the amorphous InGaZnO₄ from interface 2, amorphous InGaZnO₄ over amorphous SiO₂ (started beside O99)", "note": "In HSE06 these two charges are never the lowest together. In HSE06's charge −2 the added atom has displaced one of the stack's own, which leaves O211 as the interstitial. In HSE06's charge 0 and −1 the added atom has pushed one of the stack's own over 2 Å away. The place given is the added atom's, and the trap may lie several Å from it. A cell of twice the area moves HSE06's energy of charge −2 by +0.15 eV, so the values aren't converged to better than that.", "r²SCAN": 0.89}, {"member": "in charge 0, 1.1 Å into the amorphous InGaZnO₄ from interface 2, amorphous InGaZnO₄ over amorphous SiO₂; in charge −1, 1.0 Å into the amorphous InGaZnO₄ from interface 2, amorphous InGaZnO₄ over amorphous SiO₂ (started beside O92)", "note": "In HSE06 these two charges are never the lowest together. In HSE06's charge +2, +1 and 0 the added atom has pushed one of the stack's own over 2 Å away. The place given is the added atom's, and the trap may lie several Å from it.", "HSE06": 2.05, "HISS": 2.6, "TASK": 0.84, "r²SCAN": 1.07}, {"member": "in charge 0, 1.7 Å into the amorphous InGaZnO₄ from interface 2, amorphous InGaZnO₄ over amorphous SiO₂; in charge −1, 1.0 Å into the amorphous InGaZnO₄ from interface 2, amorphous InGaZnO₄ over amorphous SiO₂ (started beside O222)", "note": "In HSE06 these two charges are never the lowest together. In charge −2 the atoms ended in different forms in HSE06 and r²SCAN, so part of their difference is one of structure. A cell of twice the area moves HSE06's energy of charge +2 by +0.23 eV and −2 by +0.34 eV, so the values aren't converged to better than that. In a cell of twice the area, charge −1 relaxed to other bonds, which is part of its change there.", "HSE06": 2.68, "HISS": 3.39, "TASK": 1.29, "r²SCAN": 1.35}, {"member": "in charge 0, 2.9 Å into the amorphous InGaZnO₄ from interface 2, amorphous InGaZnO₄ over amorphous SiO₂; in charge −1, 1.2 Å into the amorphous InGaZnO₄ from interface 2, amorphous InGaZnO₄ over amorphous SiO₂ (started beside O180)", "note": "In HSE06 these two charges are never the lowest together. In HSE06's charge −2 the stack has rebonded well beyond the defect, and an atom over 5 Å away has moved by over 1 Å. Its energy and levels include that rearrangement. In a cell of twice the area, charge −2 relaxed to other bonds, which is part of its change there. In HSE06 the far atoms' potential fits the model of charge −2 poorly, so its correction is less sure.", "HSE06": 2.34, "HISS": 2.96, "TASK": 1.13, "r²SCAN": 1.25}, {"member": "in charge 0, 3.0 Å into the amorphous InGaZnO₄ from interface 2, amorphous InGaZnO₄ over amorphous SiO₂; in charge −1, 2.1 Å into the amorphous InGaZnO₄ from interface 2, amorphous InGaZnO₄ over amorphous SiO₂ (started beside O134)", "note": "In HSE06 these two charges are never the lowest together. In HSE06's charge +1 and 0 the stack has rebonded well beyond the defect, and an atom over 5 Å away has moved by over 1 Å. Its energy and levels include that rearrangement. In a cell of twice the area, charge −2 relaxed to other bonds, which is part of its change there.", "HSE06": 3.14, "HISS": 3.69, "TASK": 2.06, "r²SCAN": 1.98}, {"member": "in charge 0, 3.2 Å into the amorphous InGaZnO₄ from interface 2, amorphous InGaZnO₄ over amorphous SiO₂; in charge −1, 3.4 Å into the amorphous InGaZnO₄ from interface 2, amorphous InGaZnO₄ over amorphous SiO₂ (started beside O204)", "note": "In HSE06 these two charges are never the lowest together. In HSE06's charge +1 and 0 the stack has rebonded well beyond the defect, and an atom over 5 Å away has moved by over 1 Å. Its energy and levels include that rearrangement.", "HISS": 3.73, "TASK": 2.06}, {"member": "in charge 0, 5.7 Å into the amorphous InGaZnO₄ from interface 1, amorphous InGaZnO₄ under amorphous SiO₂; in charge −1, 6.5 Å into the amorphous InGaZnO₄ from interface 1, amorphous InGaZnO₄ under amorphous SiO₂ (started beside O192)", "note": "In HSE06 these two charges are never the lowest together. In HSE06 these atoms have left their sites in the clean stack, by up to 1.5 Å: in charge −2, O218. The energies and levels of such a charge include that rearrangement. In charge +2 the atoms ended in different forms in HSE06 and r²SCAN, so part of their difference is one of structure. In HSE06's charge 0, −1 and −2 the added atom has displaced one of the stack's own, which leaves O192, O242 or O218 as the interstitial. A cell of twice the area moves HSE06's energy of charge +2 by +0.31 eV and −2 by +0.23 eV, so the values aren't converged to better than that. In HSE06 the far atoms' potential fits the model of charge +2 poorly, so its correction is less sure.", "HSE06": 2.44, "HISS": 3.07, "TASK": 1.1, "r²SCAN": 1.28}]}, {"quantity": "the level −1/−2, in eV over the valence edge of amorphous InGaZnO₄", "methods_and_checks": ["Plane-wave PAW DFT, with waves that fade out about a cutoff of 510 eV and end at 561, the one k-point (¼, ¼, ¼) and 0.01 eV of Gaussian smearing. The meta-GGA r²SCAN and the screened hybrid HSE06 each relaxed all the atoms, at a fixed lattice. Each cell is a periodic stack of 200 to 350 atoms or so, and a charge's images are corrected for in a model of layered dielectrics. Each charge has the lowest form that a search found near that site with the charge kept at the defect. Where a level lies outside the stack's gap, one of its charges is only metastable, and may lie several eV over a form that gives its carrier to the bands. A layer's band edges are calculated apart, in the same functional on a k-mesh, and lined up by the potential at its inner atoms. They are the bulk material's, and lack a thin layer's confinement, though a monolayer's are those of the lone sheet. A crystal's have r²SCAN's shift from spin–orbit coupling, which nothing else has, and a glass's lie in the tails of its bands. Against 10 measured levels of dangling bonds at Si and SiC under SiO₂, HSE06 was 0.58 eV off on average (28% of the gap). That failed our check, as it did no better between like cases than predicting no change. On Si its +1/0 levels were on average 0.31 eV too low (28%), and its 0/−1 levels 0.13 eV too high (12%). On SiC those of a C adatom over a second-layer C, which may not be the measured centre, were 2.01 eV too high (62%). Against 46 measured levels of main-group defects in bulk crystals, placed in the middle of such stacks' channels, HSE06 gave a value for 43, and was 0.13 eV off on average (7% of the gap). That missed our marks, but beat predicting no change between like cases. Against 24 measured levels of transition metals placed likewise, HSE06 was 0.18 eV off on average (13% of the gap). That passed our check. Against 9 measured levels in insulators, which are less surely assigned, HSE06 gave a value for 7, and was 0.54 eV off on average (8% of the insulator's calculated gap), mostly too low. That missed our marks, but beat predicting no change between like cases. Against 36 measured valence offsets at insulators, HSE06 was 0.73 eV off on average (36% of their size), mostly too low. That missed our marks, but beat predicting no change between like cases. HSE06's isotropic hyperfine couplings were a median of 22% from 9 measured ones. That missed our marks, but beat predicting no change between like cases."], "members": [{"member": "in charge −1, 1.8 Å into the amorphous SiO₂ from interface 2, amorphous InGaZnO₄ over amorphous SiO₂; in charge −2, 1.6 Å into the amorphous SiO₂ from interface 2, amorphous InGaZnO₄ over amorphous SiO₂ (started beside O96)", "note": "In HSE06 these two charges are never the lowest together. In HSE06's charge −1 and −2 the added atom has pushed one of the stack's own over 2 Å away. The place given is the added atom's, and the trap may lie several Å from it. A cell of twice the area moves HSE06's energy of charge 0 by -0.23 eV, −1 by -0.20 eV and −2 by -0.45 eV, so the values aren't converged to better than that. In a cell of twice the area, charge −1 and −2 relaxed to other bonds, which is part of its change there.", "HSE06": 1.88, "HISS": 2.35, "TASK": 1.02, "r²SCAN": 1.06}, {"member": "in charge −1, 0.1 Å into the amorphous InGaZnO₄ from interface 2, amorphous InGaZnO₄ over amorphous SiO₂; in charge −2, 1.7 Å into the amorphous InGaZnO₄ from interface 2, amorphous InGaZnO₄ over amorphous SiO₂ (started beside O99)", "note": "In HSE06 these two charges are never the lowest together. In HSE06's charge −2 the added atom has displaced one of the stack's own, which leaves O211 as the interstitial. In HSE06's charge 0 and −1 the added atom has pushed one of the stack's own over 2 Å away. The place given is the added atom's, and the trap may lie several Å from it. A cell of twice the area moves HSE06's energy of charge −2 by +0.15 eV, so the values aren't converged to better than that."}, {"member": "in charge −1, 1.2 Å into the amorphous InGaZnO₄ from interface 2, amorphous InGaZnO₄ over amorphous SiO₂; in charge −2, 1.3 Å into the amorphous InGaZnO₄ from interface 2, amorphous InGaZnO₄ over amorphous SiO₂ (started beside O180)", "note": "In HSE06 these two charges are never the lowest together. In HSE06's charge −2 the stack has rebonded well beyond the defect, and an atom over 5 Å away has moved by over 1 Å. Its energy and levels include that rearrangement. In a cell of twice the area, charge −2 relaxed to other bonds, which is part of its change there. In HSE06 the far atoms' potential fits the model of charge −2 poorly, so its correction is less sure.", "HSE06": 1.8, "HISS": 2.26, "TASK": 0.89, "r²SCAN": 1.02}, {"member": "in charge −1, 1.0 Å into the amorphous InGaZnO₄ from interface 2, amorphous InGaZnO₄ over amorphous SiO₂; in charge −2, 1.7 Å into the amorphous InGaZnO₄ from interface 2, amorphous InGaZnO₄ over amorphous SiO₂ (started beside O92)", "note": "In HSE06 these two charges are never the lowest together. In HSE06's charge +2, +1 and 0 the added atom has pushed one of the stack's own over 2 Å away. The place given is the added atom's, and the trap may lie several Å from it.", "HSE06": 1.8, "HISS": 2.27, "TASK": 0.84}, {"member": "in charge −1, 1.0 Å into the amorphous InGaZnO₄ from interface 2, amorphous InGaZnO₄ over amorphous SiO₂; in charge −2, 1.8 Å into the amorphous InGaZnO₄ from interface 2, amorphous InGaZnO₄ over amorphous SiO₂ (started beside O222)", "note": "In HSE06 these two charges are never the lowest together. In charge −2 the atoms ended in different forms in HSE06 and r²SCAN, so part of their difference is one of structure. A cell of twice the area moves HSE06's energy of charge +2 by +0.23 eV and −2 by +0.34 eV, so the values aren't converged to better than that. In a cell of twice the area, charge −1 relaxed to other bonds, which is part of its change there.", "HSE06": 1.49, "HISS": 1.93, "TASK": 0.76, "r²SCAN": 0.7}, {"member": "in charge −1, 2.1 Å into the amorphous InGaZnO₄ from interface 2, amorphous InGaZnO₄ over amorphous SiO₂; in charge −2, 1.8 Å into the amorphous InGaZnO₄ from interface 2, amorphous InGaZnO₄ over amorphous SiO₂ (started beside O134)", "note": "In HSE06 these two charges are never the lowest together. In HSE06's charge +1 and 0 the stack has rebonded well beyond the defect, and an atom over 5 Å away has moved by over 1 Å. Its energy and levels include that rearrangement. In a cell of twice the area, charge −2 relaxed to other bonds, which is part of its change there.", "HSE06": 1.51, "HISS": 1.94, "TASK": 0.67, "r²SCAN": 0.64}, {"member": "in charge −1, 3.4 Å into the amorphous InGaZnO₄ from interface 2, amorphous InGaZnO₄ over amorphous SiO₂; in charge −2, 3.6 Å into the amorphous InGaZnO₄ from interface 2, amorphous InGaZnO₄ over amorphous SiO₂ (started beside O204)", "note": "In HSE06 these two charges are never the lowest together. In HSE06's charge +1 and 0 the stack has rebonded well beyond the defect, and an atom over 5 Å away has moved by over 1 Å. Its energy and levels include that rearrangement.", "HSE06": 1.59, "HISS": 2.02, "TASK": 0.64, "r²SCAN": 0.77}, {"member": "in charge −1, 6.5 Å into the amorphous InGaZnO₄ from interface 1, amorphous InGaZnO₄ under amorphous SiO₂; in charge −2, 1.8 Å into the amorphous InGaZnO₄ from interface 2, amorphous InGaZnO₄ over amorphous SiO₂ (started beside O192)", "note": "In HSE06 these two charges are never the lowest together. In HSE06 these atoms have left their sites in the clean stack, by up to 1.5 Å: in charge −2, O218. The energies and levels of such a charge include that rearrangement. In charge +2 the atoms ended in different forms in HSE06 and r²SCAN, so part of their difference is one of structure. In HSE06's charge 0, −1 and −2 the added atom has displaced one of the stack's own, which leaves O192, O242 or O218 as the interstitial. A cell of twice the area moves HSE06's energy of charge +2 by +0.31 eV and −2 by +0.23 eV, so the values aren't converged to better than that. In HSE06 the far atoms' potential fits the model of charge +2 poorly, so its correction is less sure.", "HSE06": 1.44, "HISS": 1.82, "TASK": 0.74, "r²SCAN": 0.7}]}, {"quantity": "the formation energy of charge 0, in eV, with atoms exchanged with their elements"}, {"quantity": "the level 0/−2, in eV over the valence edge of amorphous InGaZnO₄", "methods_and_checks": ["Plane-wave PAW DFT, with waves that fade out about a cutoff of 510 eV and end at 561, the one k-point (¼, ¼, ¼) and 0.01 eV of Gaussian smearing. The meta-GGA r²SCAN and the screened hybrid HSE06 each relaxed all the atoms, at a fixed lattice. Each cell is a periodic stack of 200 to 350 atoms or so, and a charge's images are corrected for in a model of layered dielectrics. Each charge has the lowest form that a search found near that site with the charge kept at the defect. Where a level lies outside the stack's gap, one of its charges is only metastable, and may lie several eV over a form that gives its carrier to the bands. A layer's band edges are calculated apart, in the same functional on a k-mesh, and lined up by the potential at its inner atoms. They are the bulk material's, and lack a thin layer's confinement, though a monolayer's are those of the lone sheet. A crystal's have r²SCAN's shift from spin–orbit coupling, which nothing else has, and a glass's lie in the tails of its bands. Against 10 measured levels of dangling bonds at Si and SiC under SiO₂, HSE06 was 0.58 eV off on average (28% of the gap). That failed our check, as it did no better between like cases than predicting no change. On Si its +1/0 levels were on average 0.31 eV too low (28%), and its 0/−1 levels 0.13 eV too high (12%). On SiC those of a C adatom over a second-layer C, which may not be the measured centre, were 2.01 eV too high (62%). Against 46 measured levels of main-group defects in bulk crystals, placed in the middle of such stacks' channels, HSE06 gave a value for 43, and was 0.13 eV off on average (7% of the gap). That missed our marks, but beat predicting no change between like cases. Against 24 measured levels of transition metals placed likewise, HSE06 was 0.18 eV off on average (13% of the gap). That passed our check. Against 9 measured levels in insulators, which are less surely assigned, HSE06 gave a value for 7, and was 0.54 eV off on average (8% of the insulator's calculated gap), mostly too low. That missed our marks, but beat predicting no change between like cases. Against 36 measured valence offsets at insulators, HSE06 was 0.73 eV off on average (36% of their size), mostly too low. That missed our marks, but beat predicting no change between like cases. HSE06's isotropic hyperfine couplings were a median of 22% from 9 measured ones. That missed our marks, but beat predicting no change between like cases."], "members": [{"member": "in charge 0, 1.6 Å into the amorphous SiO₂ from interface 2, amorphous InGaZnO₄ over amorphous SiO₂; in charge −2, 1.6 Å into the amorphous SiO₂ from interface 2, amorphous InGaZnO₄ over amorphous SiO₂ (started beside O96)", "note": "In HSE06's charge −1 and −2 the added atom has pushed one of the stack's own over 2 Å away. The place given is the added atom's, and the trap may lie several Å from it. A cell of twice the area moves HSE06's energy of charge 0 by -0.23 eV, −1 by -0.20 eV and −2 by -0.45 eV, so the values aren't converged to better than that. In a cell of twice the area, charge −1 and −2 relaxed to other bonds, which is part of its change there.", "HSE06": 2.18, "HISS": 2.77, "TASK": 1.04, "r²SCAN": 1.2}, {"member": "in charge 0, 0.4 Å into the amorphous InGaZnO₄ from interface 2, amorphous InGaZnO₄ over amorphous SiO₂; in charge −2, 1.7 Å into the amorphous InGaZnO₄ from interface 2, amorphous InGaZnO₄ over amorphous SiO₂ (started beside O99)", "note": "In HSE06's charge −2 the added atom has displaced one of the stack's own, which leaves O211 as the interstitial. In HSE06's charge 0 and −1 the added atom has pushed one of the stack's own over 2 Å away. The place given is the added atom's, and the trap may lie several Å from it. A cell of twice the area moves HSE06's energy of charge −2 by +0.15 eV, so the values aren't converged to better than that.", "HSE06": 1.76, "HISS": 2.27, "TASK": 0.6, "r²SCAN": 0.79}, {"member": "in charge 0, 1.1 Å into the amorphous InGaZnO₄ from interface 2, amorphous InGaZnO₄ over amorphous SiO₂; in charge −2, 1.7 Å into the amorphous InGaZnO₄ from interface 2, amorphous InGaZnO₄ over amorphous SiO₂ (started beside O92)", "note": "In HSE06's charge +2, +1 and 0 the added atom has pushed one of the stack's own over 2 Å away. The place given is the added atom's, and the trap may lie several Å from it.", "HSE06": 1.93, "HISS": 2.43, "TASK": 0.84, "r²SCAN": 1.01}, {"member": "in charge 0, 1.7 Å into the amorphous InGaZnO₄ from interface 2, amorphous InGaZnO₄ over amorphous SiO₂; in charge −2, 1.8 Å into the amorphous InGaZnO₄ from interface 2, amorphous InGaZnO₄ over amorphous SiO₂ (started beside O222)", "note": "In charge −2 the atoms ended in different forms in HSE06 and r²SCAN, so part of their difference is one of structure. A cell of twice the area moves HSE06's energy of charge +2 by +0.23 eV and −2 by +0.34 eV, so the values aren't converged to better than that. In a cell of twice the area, charge −1 relaxed to other bonds, which is part of its change there.", "HISS": 2.66, "TASK": 1.03, "r²SCAN": 1.02}, {"member": "in charge 0, 2.9 Å into the amorphous InGaZnO₄ from interface 2, amorphous InGaZnO₄ over amorphous SiO₂; in charge −2, 1.3 Å into the amorphous InGaZnO₄ from interface 2, amorphous InGaZnO₄ over amorphous SiO₂ (started beside O180)", "note": "In HSE06's charge −2 the stack has rebonded well beyond the defect, and an atom over 5 Å away has moved by over 1 Å. Its energy and levels include that rearrangement. In a cell of twice the area, charge −2 relaxed to other bonds, which is part of its change there. In HSE06 the far atoms' potential fits the model of charge −2 poorly, so its correction is less sure.", "HSE06": 2.07, "HISS": 2.61, "TASK": 1.01, "r²SCAN": 1.14}, {"member": "in charge 0, 3.0 Å into the amorphous InGaZnO₄ from interface 2, amorphous InGaZnO₄ over amorphous SiO₂; in charge −2, 1.8 Å into the amorphous InGaZnO₄ from interface 2, amorphous InGaZnO₄ over amorphous SiO₂ (started beside O134)", "note": "In HSE06's charge +1 and 0 the stack has rebonded well beyond the defect, and an atom over 5 Å away has moved by over 1 Å. Its energy and levels include that rearrangement. In a cell of twice the area, charge −2 relaxed to other bonds, which is part of its change there.", "HSE06": 2.33, "HISS": 2.82, "TASK": 1.36, "r²SCAN": 1.31}, {"member": "in charge 0, 3.2 Å into the amorphous InGaZnO₄ from interface 2, amorphous InGaZnO₄ over amorphous SiO₂; in charge −2, 3.6 Å into the amorphous InGaZnO₄ from interface 2, amorphous InGaZnO₄ over amorphous SiO₂ (started beside O204)", "note": "In HSE06's charge +1 and 0 the stack has rebonded well beyond the defect, and an atom over 5 Å away has moved by over 1 Å. Its energy and levels include that rearrangement.", "HSE06": 2.34, "HISS": 2.88, "TASK": 1.35, "r²SCAN": 1.34}, {"member": "in charge 0, 5.7 Å into the amorphous InGaZnO₄ from interface 1, amorphous InGaZnO₄ under amorphous SiO₂; in charge −2, 1.8 Å into the amorphous InGaZnO₄ from interface 2, amorphous InGaZnO₄ over amorphous SiO₂ (started beside O192)", "note": "In HSE06 these atoms have left their sites in the clean stack, by up to 1.5 Å: in charge −2, O218. The energies and levels of such a charge include that rearrangement. In charge +2 the atoms ended in different forms in HSE06 and r²SCAN, so part of their difference is one of structure. In HSE06's charge 0, −1 and −2 the added atom has displaced one of the stack's own, which leaves O192, O242 or O218 as the interstitial. A cell of twice the area moves HSE06's energy of charge +2 by +0.31 eV and −2 by +0.23 eV, so the values aren't converged to better than that. In HSE06 the far atoms' potential fits the model of charge +2 poorly, so its correction is less sure.", "HSE06": 1.94, "HISS": 2.44, "TASK": 0.92, "r²SCAN": 0.99}]}, {"quantity": "the formation energy of charge −2, in eV, with atoms exchanged with their elements and the Fermi level at the valence edge of amorphous InGaZnO₄"}]}